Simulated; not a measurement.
{"formula": "C9H10Br2N2O3", "space_group": "P-1", "property": "orbital make-up of the electronic states", "method": {"name": "r²SCAN+rVV10, with Löwdin's projections of the states", "program": "our DFT code", "known_error": "In our tests on 61 crystals, our DFT code and VASP agreed within 0.05 eV on a centre and 1 point on a share nine times in ten, but another choice of orbitals often changes a share by 10 to 60% of itself, and typically moves a centre by 0.1 eV, or by 0.3 for an early metal's d and 0.7 for a metal's p."}, "notes": ["Our DFT code projects the states on free atoms' orbitals, made orthogonal by Löwdin's method, and our own script averages over energy, so counts and shares are approximate.", "A shell's centre is the mean energy of the middle 80% of its filled states, over all its element's atoms, and its marks are the means around their 10% and 90% points. Its count includes its share of the bonds, so a formally empty shell has one too.", "What a shell has below the lowest energy that is counted, as in the 2s bands of N, O and F, is left out, so its count can be short.", "Energies are from the valence-band top, and states are counted down to −12 eV. A shell may have gaps between its marks, so its centre is a mean and needn't be a level. Weight in a distant band can pull a mark far out, and the centre too.", "The shares of the highest filled and the lowest empty state are means over any states that are degenerate with them. Those within 0.3 eV can differ, since a flatter band nearby can outweigh that state.", "The rest of the states lies in shells that aren't named, such as most elements' outer s, or in no orbital, as between the atoms.", "These states are calculated without spin–orbit coupling, which would split Br 4p.", "The remaining notes are on the crystal's structure and ground state.", "In a crystal of molecules, the gap in r²SCAN+rVV10 was typically 35 to 45% narrower than by G₀W₀ in our tests."], "values": {"filled_shells": {"C 2p": {"electrons_per_atom": 2.5, "centre_eV": -5.54, "lower_mark_eV": -9.1, "upper_mark_eV": -1.5}, "H 1s": {"electrons_per_atom": 0.6, "centre_eV": -5.97, "lower_mark_eV": -9.8, "upper_mark_eV": -3.5}, "O 2p": {"electrons_per_atom": 4.6, "centre_eV": -4.14, "lower_mark_eV": -8.2, "upper_mark_eV": -1.5}, "N 2p": {"electrons_per_atom": 3.3, "centre_eV": -5.67, "lower_mark_eV": -9.9, "upper_mark_eV": -1.1}, "Br 4p": {"electrons_per_atom": 5.0, "centre_eV": -2.99, "lower_mark_eV": -6.2, "upper_mark_eV": -1.2}}, "shares_within_0.3_eV_of_the_valence_band_top_percent": {"C 2p": 62, "Br 4p": 26, "N 2p": 8, "O 2p": 2, "H 1s": 1, "the rest": 1}, "shares_within_0.3_eV_of_the_conduction_band_bottom_percent": {"C 2p": 57, "N 2p": 21, "O 2p": 11, "Br 4p": 2, "H 1s": 2, "the rest": 6}, "shares_of_the_highest_filled_state_percent": {"C 2p": 65, "Br 4p": 21, "N 2p": 10, "O 2p": 2, "H 1s": 1, "the rest": 1}, "shares_of_the_lowest_empty_state_percent": {"C 2p": 57, "N 2p": 21, "O 2p": 10, "H 1s": 2, "Br 4p": 2, "the rest": 8}}, "structure": {"cell": {"a": 7.628, "b": 9.23, "c": 8.896, "alpha": 105.49, "beta": 106.85, "gamma": 95.17}, "sites": [["C", "2i", 0.0084, 0.1996, 0.3627], ["C", "2i", 0.1714, 0.8707, 0.6261], ["C", "2i", 0.1996, 0.2465, 0.945], ["C", "2i", 0.2586, 0.7615, 0.5208], ["C", "2i", 0.2717, 0.5303, 0.0291], ["C", "2i", 0.3896, 0.65, 0.1604], ["C", "2i", 0.4339, 0.4291, 0.2124], ["C", "2i", 0.4933, 0.5865, 0.2759], ["C", "2i", 0.4961, 0.3125, 0.2874], ["H", "2i", 0.0589, 0.2229, 0.9501], ["H", "2i", 0.1443, 0.9666, 0.5772], ["H", "2i", 0.1911, 0.1476, 0.2552], ["H", "2i", 0.1565, 0.6994, 0.4007], ["H", "2i", 0.192, 0.2461, 0.8206], ["H", "2i", 0.2689, 0.9222, 0.7515], ["H", "2i", 0.2516, 0.5493, 0.5733], ["H", "2i", 0.2753, 0.1595, 0.9778], ["H", "2i", 0.3713, 0.8275, 0.5016], ["H", "2i", 0.403, 0.3528, 0.6062], ["O", "2i", 0.0675, 0.1023, 0.2583], ["O", "2i", 0.0906, 0.3302, 0.4412], ["O", "2i", 0.3974, 0.1836, 0.2491], ["N", "2i", 0.2976, 0.3958, 0.0599], ["N", "2i", 0.3343, 0.6508, 0.5982], ["Br", "2i", 0.1012, 0.543, 0.8387], ["Br", "2i", 0.3952, 0.8573, 0.1806]], "relaxed_in": "r²SCAN+rVV10", "starting_structure": "a measured one from the Crystallography Open Database"}, "ground_state": {"method": "r²SCAN+rVV10", "program": "our DFT code", "energy_above_hull_meV_per_atom": 271, "magnetic_order": "none"}, "notes_on_the_results": {"notes": ["The remaining notes are on the crystal's structure and ground state.", "Its volume ends 6% smaller than in the measured structure from which it began. The calculation leaves out thermal and zero-point expansion."]}, "run_times": {"this_property": ["Our DFT code, r²SCAN+rVV10 single point with density of states (52 atoms, 36 k-points, 392-point k-mesh for the density of states): 2.0 min on 16 vCPUs (AMD EPYC)."]}}